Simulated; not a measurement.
{"formula": "Mg5Cu3", "space_group": "P4/mmm", "property": "orbital make-up of the electronic states", "method": {"name": "r²SCAN, with Löwdin's projections of the states", "program": "our DFT code", "known_error": "In our tests on 61 crystals, our DFT code and VASP agreed within 0.05 eV on a centre and 1 point on a share nine times in ten, but another choice of orbitals often changes a share by 10 to 60% of itself, and typically moves a centre by 0.1 eV, or by 0.3 for an early metal's d and 0.7 for a metal's p."}, "notes": ["Our DFT code projects the states on free atoms' orbitals, made orthogonal by Löwdin's method, and our own script averages over energy, so counts and shares are approximate.", "A shell's centre is the mean energy of the middle 80% of its filled states, over all its element's atoms, and its marks are the means around their 10% and 90% points. Its count includes its share of the bonds, so a formally empty shell has one too.", "Energies are from the Fermi level, and states are counted down to −12 eV. A shell may have gaps between its marks, so its centre is a mean and needn't be a level. Weight in a distant band can pull a mark far out, and the centre too.", "Densities of states are of both spins, and are converged to about 5%, except beside narrow peaks and in dips. Those at the Fermi level are averaged over about 0.1 eV, so beside a steep edge they take in its tail."], "caution": "Some of these results are doubtful; see the notes after them.", "values": {"filled_shells": {"Cu 3d": {"electrons_per_atom": 9.9, "centre_eV": -3.26, "lower_mark_eV": -3.8, "upper_mark_eV": -2.7}}, "states_at_the_fermi_level_per_eV_per_atom": 0.27, "mean_states_per_eV_per_atom_in_ranges_from_the_fermi_level": {"−1.5 to 0 eV": 0.34, "−0.3 to 0 eV": 0.27, "0 to 0.3 eV": 0.26, "0 to 1.5 eV": 0.28}, "shares_at_the_fermi_level_percent": {"Cu 3d": 6, "the rest": 94}, "states_at_the_fermi_level_per_eV_per_atom_of_its_element": {"Cu 3d": 0.045}}, "structure": {"cell": {"a": 3.162, "c": 13.526}, "sites": [["Mg", "1a", 0, 0, 0], ["Mg", "2g", 0, 0, 0.225], ["Mg", "2h", 0.5, 0.5, 0.3883], ["Cu", "1b", 0, 0, 0.5], ["Cu", "2h", 0.5, 0.5, 0.1127]], "relaxed_in": "r²SCAN", "starting_structure": "a calculated one from the Alexandria database"}, "ground_state": {"method": "r²SCAN", "program": "our DFT code", "energy_above_hull_meV_per_atom": 48, "magnetic_order": "none"}, "notes_on_the_results": {"notes": ["Within 1.5 eV of the Fermi level the density of states, per eV and atom and averaged over about 0.1 eV, is highest (0.39) at −1.35 eV. Within 1.5 eV of the Fermi level it is lowest (0.26) at +0.20 eV.", "The rest of the states lies in shells that aren't named, such as most elements' outer s, or in no orbital, as between the atoms. At the Fermi level it is so large that the named shells are a poor description. Most metals' empty p shells aren't projected on, so their neighbours' counts and shares take in part of that weight."]}, "run_times": {"this_property": ["Our DFT code, r²SCAN single point with density of states (8 atoms, 363 k-points, 2,205-point k-mesh for the density of states): 9 s on 16 vCPUs (AMD EPYC)."]}}